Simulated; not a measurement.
{"formula": "LiAgAl2Te4", "space_group": "I-4", "property": "relaxed structure and formation energy", "method": {"name": "r²SCAN+rVV10", "program": "dft"}, "notes": ["A learned potential took the relaxation's first steps, and DFT finished it. No distortion of lower symmetry was looked for, except any that an order of spins or orbitals brings, so the crystal may be unstable against one.", "The values with spin–orbit coupling rest on a further run, with no atom moved. All the others leave it out.", "The hull is built from a list of measured and predicted phases of these elements, in the same method. Most of those were relaxed by a learned potential and then loosely by DFT, which in a few left the potential's cell as it was.", "In our tests the cohesive energies of 22 transition metals missed by 0.4 eV per atom on average, and a compound carries its elements' errors in proportion.", "A label such as Al1 counts that element's sites, in the structure's order.", "The formation energy is relative to bcc Li, fcc Ag, fcc Al and trigonal Te.", "Our list of phases has no other structure of this formula, so none was compared.", "r²SCAN+rVV10 puts Cu's and Ag's filled d levels too high, so such a compound's gap is typically 0.6 to 1.1 eV too narrow, and can close.", "With spin–orbit coupling a gap in r²SCAN+rVV10 is usually too narrow, so it needn't be nearer the real one than the gap without."], "structure": {"cell": {"a": 6.336, "c": 11.906}, "sites": [["Li", "2a", 0, 0, 0], ["Ag", "2c", 0, 0.5, 0.25], ["Al", "2b", 0, 0, 0.5], ["Al", "2d", 0, 0.5, 0.75], ["Te", "8g", 0.2316, 0.2538, 0.6228]], "relaxed_in": "r²SCAN+rVV10", "before_relaxation": {"source": "a calculated one from the Open Quantum Materials Database", "space_group": "I-4", "cell": {"a": 6.42, "c": 12.012}, "sites": [["Li", "2a", 0, 0, 0], ["Ag", "2c", 0, 0.5, 0.25], ["Al", "2b", 0, 0, 0.5], ["Al", "2d", 0, 0.5, 0.75], ["Te", "8g", 0.2308, 0.2534, 0.6228]]}}, "values": {"formation_energy_eV_per_atom": -0.613, "energy_above_hull_meV_per_atom": 0, "cohesive_energy_eV_per_atom": 3.4, "band_gap_eV": 2.4, "gap_is_direct": true, "least_direct_gap_eV": 2.4, "density_g_per_cm3": 4.72, "volume_Å3_per_atom": 29.87, "magnetic_order": "none", "formation_energy_with_spin_orbit_eV_per_atom": -0.603, "band_gap_with_spin_orbit_eV": 2.21, "least_direct_gap_with_spin_orbit_eV": 2.21, "dimensions_of_bonding": 3, "is_polar": false, "nearest_neighbours_Å": {"Al–Te": 2.62, "Li–Te": 2.73, "Ag–Te": 2.79}, "neighbours": {"Li": "4 Te at 2.73 Å [LiTe₄ tetrahedron, angles 107 to 115°]", "Ag": "4 Te at 2.79 Å [AgTe₄ tetrahedron, angles 107 to 114°]", "Al1": "4 Te at 2.62 Å [AlTe₄ tetrahedron]", "Al2": "4 Te at 2.62 Å [AlTe₄ tetrahedron]", "Te": "2 Al at 2.62 Å, 1 Li at 2.73 Å and 1 Ag at 2.79 Å"}, "lowest_mixture_of_other_formulas": [{"formula": "AgAlTe2", "space_group": "I-42d", "share_of_atoms": 0.5, "formation_energy_eV_per_atom": -0.398, "structure_is_from": "the Materials Project"}, {"formula": "LiAlTe2", "space_group": "I-42d", "share_of_atoms": 0.5, "formation_energy_eV_per_atom": -0.826, "structure_is_from": "the Materials Project"}], "energy_above_that_mixture_meV_per_atom": -1}, "notes_on_the_results": {"notes": ["Through its 4 Te, Li shares corners with 4 Ag and 8 Al. Through its 4 Te, Ag shares corners with 4 Li and 8 Al. Through its 4 Te, each Al shares corners with 4 Li, 4 Ag and 4 Al (Al–Te–Al 112°).", "No moments survive from a start with parallel spins.", "The band gap is direct, at Γ."], "on_the_method": {"known_error": "On compounds with a large volume per atom in our tests, it missed measured formation enthalpies by 0.06 eV per atom and volumes by 1.7% on average. Its competing phases and elements may have used any of our builds. Put on one zero, their energies agreed within 0.13 meV per atom in nine of ten, but about one magnetic run in fifty ended in another state."}}, "run_times": {"relaxation_and_ground_state": ["The learned potential PET-MAD, first guess at the structure, which DFT may not use (8 atoms): 9 s on 4 vCPUs (AMD EPYC).", "r²SCAN+rVV10 single point, 3 runs (8 atoms): from 4 s (3×3×3 k-mesh) to 20 s (36 k-points, spin-polarised) on 4 vCPUs, summing to 32 s.", "r²SCAN+rVV10 relaxation (8 atoms, 36 k-points, 5 steps): 8 s on 4 vCPUs (AMD EPYC).", "r²SCAN+rVV10 single point with band energies, 2 runs (8 atoms, 36 k-points): 6 s (bands at 18 k-points) and 32 s (bands at 62 k-points) on 4 vCPUs.", "r²SCAN+rVV10+SOC single point with band energies, 2 runs (8 atoms, 3×3×3 k-mesh): 8 s (bands at 9 k-points) and 8 s (with a search for the band edges over many further k-points) on 16 vCPUs (Intel Xeon).", "Together these used 10 vCPU-minutes."]}}